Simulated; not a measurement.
{"formula": "KAcZnS3", "space_group": "P2_1/m", "property": "refractive index and optical absorption", "method": {"name": "r²SCAN+rVV10 by independent particles, moved to HSE06's gap, without excitons, local fields, phonons or spin–orbit coupling", "program": "dft", "known_error": "In our tests on 54 crystals with direct gaps over 1.2 eV, it missed the refractive index measured below the gap by 3% on average, while Abbe numbers were about a quarter too high, and absorption near the edge was often only half the measured."}, "notes": ["The onsets share the error of HSE06's gap. In our tests on 150 semiconductors to which it gave 1 to 4 eV, HSE06 missed the measured gap by 0.3 eV on average, and was up to about 1 eV too narrow in ionic ones.", "The remaining notes are on the crystal's structure and ground state.", "The gap in r²SCAN+rVV10 is typically 20 to 30% too narrow, by our tests."], "values": {"refractive_index_at_long_wavelengths": 2.07, "electronic_permittivity": 4.3, "refractive_index_at_589_nm": 2.15, "refractive_index_at_589_nm_by_polarisation": {"at 39° from a": 2.06, "at 49° from c": 2.2, "along b": 2.2}, "birefringence_at_long_wavelengths": 0.126, "birefringence_at_589_nm": 0.146, "abbe_number": 19, "onset_of_direct_absorption_at_1_per_μm_eV": 3.77, "onset_above_band_gap_eV": 0.17, "onset_of_direct_absorption_at_10_per_μm_eV": 4.34, "direct_absorption_at_589_nm_per_μm": 0, "efficiency_of_an_ideal_solar_cell_0.5_μm_thick_by_direct_absorption_percent": 0.4}, "structure": {"cell": {"a": 9.03, "b": 4.223, "c": 9.272, "beta": 99.85}, "sites": [["K", "2e", 0.1715, 0.25, 0.2104], ["Zn", "2e", 0.0792, 0.25, 0.6024], ["Ac", "2e", 0.656, 0.25, 0.1663], ["S", "2e", 0.1139, 0.25, 0.8505], ["S", "2e", 0.5723, 0.25, 0.8446], ["S", "2e", 0.8257, 0.25, 0.4872]], "relaxed_in": "r²SCAN+rVV10", "starting_structure": "a calculated one from the Alexandria database"}, "ground_state": {"method": "r²SCAN+rVV10", "program": "dft", "energy_above_hull_meV_per_atom": 88, "magnetic_order": "none"}, "notes_on_the_results": {"notes": ["Every transition is moved up by 0.66 eV, which makes the least direct gap 3.62 eV, as in HSE06. The band gap in HSE06 is 3.60 eV, and without phonons nothing is absorbed between the two.", "The transition across r²SCAN+rVV10's least direct gap, at Γ, is weak: its Kane energy 2|p|²/m is 0.37 eV, as a mean over polarisations. The first transition at that point whose mean Kane energy is 1 eV or more lies 0.11 eV higher.", "Some polarisation reaches 1 per μm at 3.71 eV, and at 3.82 eV all of them do, a spread of 0.11 eV. The first polarisation lies along b and the last along b, 0° apart.", "Up to 11 eV, the mean ε₂, smoothed by 0.1 eV, has peaks of 4.2 at 4.8 eV and 6.9 at 7.9 eV."]}, "run_times": {"this_property": ["HSE06 single point with band energies (12 atoms, 36 k-points, bands at 5 k-points): 36 s on 32 vCPUs (Intel Xeon).", "r²SCAN+rVV10 single point with independent-particle optics, 2 runs (12 atoms, 48 k-points): 86 s (1 k-point for the optics, 51 empty bands) and 27 min (86 empty bands, k·p interpolation between the k-points) on 4 vCPUs (Intel Xeon).", "Together these used 2.2 vCPU-hours."]}}